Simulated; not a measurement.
{"material": "amorphous Ge₀.₉La₀.₁O₁.₄₂N₀.₃₅ on GaN", "family": "amorphous insulators on GaN and silicon carbide", "design": {"channel": "GaN", "host": "Ge", "guest": "La", "share": 0.1, "nitrogen": 0.2}, "what": "one periodic stack of amorphous Ge₀.₉La₀.₁O₁.₄₂N₀.₃₅ and GaN(0001), with two interfaces", "formula": "Ga120La4Ge37H18N136O65", "method": "Quenched from the melt with the learned potential PET-MAD, and partly relaxed in r²SCAN with the channel's inner planes held. The barriers use this stack's line-up, HSE06 edges for the channel, and dielectric-dependent PBE0 edges for the vibrating glass. The channel is two mirrored halves, whose backs are capped with hydrogen and face each other across a gap.", "check_against_measurements": {"summary": "Barriers for holes were compared with 18 photoemission values from three groups, mostly of simple oxides on GaN. A change of insulator within one group's values was 0.63 eV off, against 1.03 eV for predicting no change, but among the metal oxides alone it was hardly better than predicting no change. Barriers for electrons failed the same check (1.6 eV off, no better than no change), and oxynitrides, the interface's own dipole and the other properties are unchecked.", "properties": {"barrier for holes": {"bar": "missed, with an error in a change of 0.63 eV, where 0.5 was allowed and predicting no change gives 1.03", "least_change_taken_as_resolved": "0.65 eV"}}, "failed": {"barrier for electrons": "an error in a change of 1.63 eV, against a bar of 0.50 and 1.60 for predicting no change"}}, "known_limit": "Against 12 measured cases on GaN and SiC, ten of this method's conduction edges were within about 0.8 eV, as often high as low. MgO's was about 3 eV too low, and that of an oxide of Al and Ti 1.5 eV too high. So a change in the barrier for electrons between insulators was no better than predicting none.", "caveats": ["By our own rule, a cell is partly crystallised if its cations' strongest Bragg peak is over half a perfect crystal's. Glassy ones have 0.15 to 0.4 of it, and some lie between.", "The hybrid's gaps of these glasses can miss those of real films by about 2 eV either way. Silica's is 9.9 eV against a measured 8.9 (Afanas'ev and Stesmans, 2000), and MgO's barriers on GaN are 2.3 eV for holes and 0.1 for electrons, against a measured 1.2 and 2.8 (Supardan and colleagues, 2019)."], "quench_ps": 13.8, "partly_crystallised": false, "strongest_bragg_peak_of_the_cations": 0.192, "barriers_ev": {"electrons": 1.035, "holes": 0.837}, "r2scan_gap_at_one_k_point_ev": 0.059, "largest_force_left_ev_angstrom": 0.056, "structure_from_learned_potential": {"lattice_angstrom": [[9.567, 5.524, 0.0], [-9.567, 5.524, 0.0], [0.0, 0.0, 47.735]], "sites_fractional": [["Ga", 0.0022, 0.5006, 0.5855], ["Ga", 0.167, 0.8442, 0.5902], ["Ga", 0.0085, 0.9951, 0.5862], ["Ga", 0.1689, 0.3361, 0.5857], ["Ga", 0.3423, 0.6691, 0.5843], ["Ga", 0.3349, 0.1756, 0.5893], ["Ga", 0.5066, 0.5072, 0.5883], ["Ga", 0.6774, 0.8384, 0.5865], ["Ga", 0.501, 0.0018, 0.5901], ["Ga", 0.6706, 0.3347, 0.5875], ["Ga", 0.8336, 0.6651, 0.5851], ["Ga", 0.8357, 0.167, 0.5869], ["N", 0.1701, 0.6733, 0.5755], ["N", 0.3363, 0.0058, 0.5764], ["N", 0.1687, 0.1692, 0.5738], ["N", 0.3388, 0.4991, 0.5733], ["N", 0.5089, 0.8406, 0.5748], ["N", 0.505, 0.3379, 0.5761], ["N", 0.6693, 0.6674, 0.5731], ["N", 0.8444, 0.0054, 0.5741], ["N", 0.6663, 0.1663, 0.5749], ["N", 0.8347, 0.4987, 0.574], ["N", 0.9974, 0.825, 0.5724], ["N", 0.0013, 0.3352, 0.5732], ["Ga", 0.1668, 0.6685, 0.5336], ["Ga", 0.3337, 0.0006, 0.5344], ["Ga", 0.1671, 0.1668, 0.5331], ["Ga", 0.3344, 0.4993, 0.5326], ["Ga", 0.502, 0.8356, 0.5333], ["Ga", 0.5003, 0.3338, 0.5339], ["Ga", 0.6665, 0.6664, 0.5326], ["Ga", 0.8353, 0.0009, 0.5331], ["Ga", 0.6661, 0.1661, 0.5336], ["Ga", 0.8332, 0.4995, 0.5327], ["Ga", 0.0001, 0.8323, 0.5323], ["Ga", 1.0, 0.3331, 0.5326], ["N", 0.0, 0.5, 0.52], ["N", 0.1667, 0.8333, 0.52], ["N", 0.0, 0.0, 0.52], ["N", 0.1667, 0.3333, 0.52], ["N", 0.3333, 0.6667, 0.52], ["N", 0.3333, 0.1667, 0.52], ["N", 0.5, 0.5, 0.52], ["N", 0.6667, 0.8333, 0.52], ["N", 0.5, 0.0, 0.52], ["N", 0.6667, 0.3333, 0.52], ["N", 0.8333, 0.6667, 0.52], ["N", 0.8333, 0.1667, 0.52], ["Ga", 0.0, 0.5, 0.479], ["Ga", 0.1667, 0.8333, 0.479], ["Ga", 0.0, 0.0, 0.479], ["Ga", 0.1667, 0.3333, 0.479], ["Ga", 0.3333, 0.6667, 0.479], ["Ga", 0.3333, 0.1667, 0.479], ["Ga", 0.5, 0.5, 0.479], ["Ga", 0.6667, 0.8333, 0.479], ["Ga", 0.5, 0.0, 0.479], ["Ga", 0.6667, 0.3333, 0.479], ["Ga", 0.8333, 0.6667, 0.479], ["Ga", 0.8333, 0.1667, 0.479], ["N", 0.1667, 0.6667, 0.4656], ["N", 0.3333, 1.0, 0.4656], ["N", 0.1667, 0.1667, 0.4656], ["N", 0.3333, 0.5, 0.4656], ["N", 0.5, 0.8333, 0.4656], ["N", 0.5, 0.3333, 0.4656], ["N", 0.6667, 0.6667, 0.4656], ["N", 0.8333, 1.0, 0.4656], ["N", 0.6667, 0.1667, 0.4656], ["N", 0.8333, 0.5, 0.4656], ["N", 0.0, 0.8333, 0.4656], ["N", 1.0, 0.3333, 0.4656], ["Ga", 0.1667, 0.6667, 0.4246], ["Ga", 0.3333, 1.0, 0.4246], ["Ga", 0.1667, 0.1667, 0.4246], ["Ga", 0.3333, 0.5, 0.4246], ["Ga", 0.5, 0.8333, 0.4246], ["Ga", 0.5, 0.3333, 0.4246], ["Ga", 0.6667, 0.6667, 0.4246], ["Ga", 0.8333, 1.0, 0.4246], ["Ga", 0.6667, 0.1667, 0.4246], ["Ga", 0.8333, 0.5, 0.4246], ["Ga", 0.0, 0.8333, 0.4246], ["Ga", 1.0, 0.3333, 0.4246], ["N", 0.0, 0.5, 0.4111], ["N", 0.1667, 0.8333, 0.4111], ["N", 0.0, 0.0, 0.4111], ["N", 0.1667, 0.3333, 0.4111], ["N", 0.3333, 0.6667, 0.4111], ["N", 0.3333, 0.1667, 0.4111], ["N", 0.5, 0.5, 0.4111], ["N", 0.6667, 0.8333, 0.4111], ["N", 0.5, 0.0, 0.4111], ["N", 0.6667, 0.3333, 0.4111], ["N", 0.8333, 0.6667, 0.4111], ["N", 0.8333, 0.1667, 0.4111], ["Ga", 0.0, 0.5, 0.3701], ["Ga", 0.1667, 0.8333, 0.3701], ["Ga", 0.0, 0.0, 0.3701], ["Ga", 0.1667, 0.3333, 0.3701], ["Ga", 0.3333, 0.6667, 0.3701], ["Ga", 0.3333, 0.1667, 0.3701], ["Ga", 0.5, 0.5, 0.3701], ["Ga", 0.6667, 0.8333, 0.3701], ["Ga", 0.5, 0.0, 0.3701], ["Ga", 0.6667, 0.3333, 0.3701], ["Ga", 0.8333, 0.6667, 0.3701], ["Ga", 0.8333, 0.1667, 0.3701], ["N", 0.1667, 0.6667, 0.3567], ["N", 0.3333, 1.0, 0.3567], ["N", 0.1667, 0.1667, 0.3567], ["N", 0.3333, 0.5, 0.3567], ["N", 0.5, 0.8333, 0.3567], ["N", 0.5, 0.3333, 0.3567], ["N", 0.6667, 0.6667, 0.3567], ["N", 0.8333, 1.0, 0.3567], ["N", 0.6667, 0.1667, 0.3567], ["N", 0.8333, 0.5, 0.3567], ["N", 0.0, 0.8333, 0.3567], ["N", 1.0, 0.3333, 0.3567], ["H", 0.3333, 1.0, 0.3354], ["H", 0.1667, 0.1667, 0.3354], ["H", 0.3333, 0.5, 0.3354], ["H", 0.5, 0.8333, 0.3354], ["H", 0.6667, 0.6667, 0.3354], ["H", 0.6667, 0.1667, 0.3354], ["H", 0.8333, 0.5, 0.3354], ["H", 0.0, 0.8333, 0.3354], ["H", 1.0, 0.3333, 0.3354], ["Ga", 0.0035, 0.5002, 0.9999], ["Ga", 0.1671, 0.8331, 0.9988], ["Ga", 0.9954, 0.9936, 0.0006], ["Ga", 0.1673, 0.3369, 0.0007], ["Ga", 0.3357, 0.6722, 0.0021], ["Ga", 0.3252, 0.1597, 0.997], ["Ga", 0.5018, 0.4984, 0.9993], ["Ga", 0.6675, 0.8334, 0.0006], ["Ga", 0.5027, 0.0067, 0.0031], ["Ga", 0.6685, 0.3388, 0.9992], ["Ga", 0.8291, 0.6596, 0.0055], ["Ga", 0.833, 0.1676, 0.0016], ["N", 0.1675, 0.669, 0.0137], ["N", 0.3314, 0.0011, 0.0134], ["N", 0.162, 0.1656, 0.0123], ["N", 0.3366, 0.5034, 0.0127], ["N", 0.5029, 0.8375, 0.0135], ["N", 0.4946, 0.3284, 0.012], ["N", 0.6607, 0.6643, 0.0151], ["N", 0.8337, 0.9999, 0.0136], ["N", 0.6675, 0.1725, 0.0143], ["N", 0.8369, 0.4962, 0.0144], ["N", 0.0005, 0.8301, 0.0138], ["N", 0.002, 0.3337, 0.0137], ["Ga", 0.1662, 0.6673, 0.0546], ["Ga", 0.3324, 0.0006, 0.0544], ["Ga", 0.1666, 0.1666, 0.054], ["Ga", 0.3344, 0.5004, 0.0545], ["Ga", 0.5008, 0.8339, 0.0549], ["Ga", 0.499, 0.3321, 0.0536], ["Ga", 0.6646, 0.6661, 0.0554], ["Ga", 0.8337, 1.0, 0.0547], ["Ga", 0.667, 0.1682, 0.055], ["Ga", 0.8338, 0.498, 0.0551], ["Ga", 0.0014, 0.8337, 0.0549], ["Ga", 0.0006, 0.3337, 0.0547], ["N", 0.0, 0.5, 0.0678], ["N", 0.1667, 0.8333, 0.0678], ["N", 0.0, 0.0, 0.0678], ["N", 0.1667, 0.3333, 0.0678], ["N", 0.3333, 0.6667, 0.0678], ["N", 0.3333, 0.1667, 0.0678], ["N", 0.5, 0.5, 0.0678], ["N", 0.6667, 0.8333, 0.0678], ["N", 0.5, 0.0, 0.0678], ["N", 0.6667, 0.3333, 0.0678], ["N", 0.8333, 0.6667, 0.0678], ["N", 0.8333, 0.1667, 0.0678], ["Ga", 0.0, 0.5, 0.1088], ["Ga", 0.1667, 0.8333, 0.1088], ["Ga", 0.0, 0.0, 0.1088], ["Ga", 0.1667, 0.3333, 0.1088], ["Ga", 0.3333, 0.6667, 0.1088], ["Ga", 0.3333, 0.1667, 0.1088], ["Ga", 0.5, 0.5, 0.1088], ["Ga", 0.6667, 0.8333, 0.1088], ["Ga", 0.5, 0.0, 0.1088], ["Ga", 0.6667, 0.3333, 0.1088], ["Ga", 0.8333, 0.6667, 0.1088], ["Ga", 0.8333, 0.1667, 0.1088], ["N", 0.1667, 0.6667, 0.1222], ["N", 0.3333, 1.0, 0.1222], ["N", 0.1667, 0.1667, 0.1222], ["N", 0.3333, 0.5, 0.1222], ["N", 0.5, 0.8333, 0.1222], ["N", 0.5, 0.3333, 0.1222], ["N", 0.6667, 0.6667, 0.1222], ["N", 0.8333, 1.0, 0.1222], ["N", 0.6667, 0.1667, 0.1222], ["N", 0.8333, 0.5, 0.1222], ["N", 0.0, 0.8333, 0.1222], ["N", 1.0, 0.3333, 0.1222], ["Ga", 0.1667, 0.6667, 0.1632], ["Ga", 0.3333, 1.0, 0.1632], ["Ga", 0.1667, 0.1667, 0.1632], ["Ga", 0.3333, 0.5, 0.1632], ["Ga", 0.5, 0.8333, 0.1632], ["Ga", 0.5, 0.3333, 0.1632], ["Ga", 0.6667, 0.6667, 0.1632], ["Ga", 0.8333, 1.0, 0.1632], ["Ga", 0.6667, 0.1667, 0.1632], ["Ga", 0.8333, 0.5, 0.1632], ["Ga", 0.0, 0.8333, 0.1632], ["Ga", 1.0, 0.3333, 0.1632], ["N", 0.0, 0.5, 0.1766], ["N", 0.1667, 0.8333, 0.1766], ["N", 0.0, 0.0, 0.1766], ["N", 0.1667, 0.3333, 0.1766], ["N", 0.3333, 0.6667, 0.1766], ["N", 0.3333, 0.1667, 0.1766], ["N", 0.5, 0.5, 0.1766], ["N", 0.6667, 0.8333, 0.1766], ["N", 0.5, 0.0, 0.1766], ["N", 0.6667, 0.3333, 0.1766], ["N", 0.8333, 0.6667, 0.1766], ["N", 0.8333, 0.1667, 0.1766], ["Ga", 0.0, 0.5, 0.2176], ["Ga", 0.1667, 0.8333, 0.2176], ["Ga", 0.0, 0.0, 0.2176], ["Ga", 0.1667, 0.3333, 0.2176], ["Ga", 0.3333, 0.6667, 0.2176], ["Ga", 0.3333, 0.1667, 0.2176], ["Ga", 0.5, 0.5, 0.2176], ["Ga", 0.6667, 0.8333, 0.2176], ["Ga", 0.5, 0.0, 0.2176], ["Ga", 0.6667, 0.3333, 0.2176], ["Ga", 0.8333, 0.6667, 0.2176], ["Ga", 0.8333, 0.1667, 0.2176], ["N", 0.1667, 0.6667, 0.231], ["N", 0.3333, 1.0, 0.231], ["N", 0.1667, 0.1667, 0.231], ["N", 0.3333, 0.5, 0.231], ["N", 0.5, 0.8333, 0.231], ["N", 0.5, 0.3333, 0.231], ["N", 0.6667, 0.6667, 0.231], ["N", 0.8333, 1.0, 0.231], ["N", 0.6667, 0.1667, 0.231], ["N", 0.8333, 0.5, 0.231], ["N", 0.0, 0.8333, 0.231], ["N", 1.0, 0.3333, 0.231], ["H", 0.3333, 1.0, 0.2524], ["H", 0.1667, 0.1667, 0.2524], ["H", 0.3333, 0.5, 0.2524], ["H", 0.5, 0.8333, 0.2524], ["H", 0.6667, 0.6667, 0.2524], ["H", 0.6667, 0.1667, 0.2524], ["H", 0.8333, 0.5, 0.2524], ["H", 0.0, 0.8333, 0.2524], ["H", 1.0, 0.3333, 0.2524], ["O", 0.7674, 0.4676, 0.8164], ["N", 0.1955, 0.8562, 0.9584], ["O", 0.3838, 0.8316, 0.6818], ["O", 0.945, 0.9503, 0.7095], ["La", 0.6615, 0.7964, 0.792], ["N", 0.309, 0.8725, 0.8549], ["Ge", 0.0047, 0.1311, 0.6882], ["Ge", 0.8501, 0.5097, 0.6443], ["O", 0.2492, 0.3075, 0.7568], ["O", 0.7996, 0.74, 0.8174], ["O", 0.7953, 0.9889, 0.8246], ["N", 0.8064, 0.0427, 0.6863], ["O", 0.6897, 0.1491, 0.9143], ["O", 0.5593, 0.7457, 0.8378], ["Ge", 0.3239, 0.2846, 0.829], ["O", 0.492, 0.4581, 0.9584], ["Ge", 0.5064, 0.6711, 0.7312], ["Ge", 0.5392, 0.1579, 0.7444], ["N", 0.5126, 0.0276, 0.6309], ["N", 0.6889, 0.7037, 0.678], ["O", 0.2092, 0.3862, 0.9601], ["O", 0.0464, 0.0704, 0.657], ["O", 0.1891, 0.5236, 0.7252], ["Ge", 0.9707, 0.8943, 0.7428], ["Ge", 0.1822, 0.5287, 0.9447], ["O", 0.6386, 0.0728, 0.7344], ["O", 0.927, 0.2446, 0.7253], ["Ge", 0.0232, 0.4127, 0.7396], ["Ge", 0.998, 0.3143, 0.6402], ["La", 0.3617, 0.6846, 0.8732], ["O", 0.4135, 0.63, 0.7002], ["N", 0.8321, 0.5152, 0.6819], ["O", 0.9274, 0.4966, 0.7371], ["Ge", 0.2565, 0.6604, 0.6983], ["N", 0.6785, 0.3446, 0.9587], ["O", 0.1861, 0.6061, 0.8243], ["Ge", 0.759, 0.8643, 0.6959], ["O", 0.2052, 0.5593, 0.9101], ["O", 0.5402, 0.5453, 0.6273], ["Ge", 0.1931, 0.6291, 0.6369], ["Ge", 0.1916, 0.0676, 0.6443], ["O", 0.5103, 0.0168, 0.9628], ["N", 0.7784, 0.6797, 0.9188], ["O", 0.8275, 0.6426, 0.6267], ["O", 0.331, 0.6948, 0.9615], ["O", 0.5183, 0.3739, 0.6798], ["O", 0.813, 0.168, 0.9639], ["Ge", 0.6948, 0.6943, 0.6415], ["O", 0.7722, 0.6247, 0.9683], ["O", 0.047, 0.7638, 0.8175], ["O", 0.4171, 0.871, 0.9139], ["O", 0.0361, 0.2992, 0.6749], ["Ge", 0.68, 0.1692, 0.6433], ["N", 0.0752, 0.9209, 0.9049], ["Ge", 0.1373, 0.9683, 0.9396], ["O", 0.2688, 0.1044, 0.838], ["Ge", 0.4623, 0.4459, 0.8912], ["Ge", 0.7056, 0.8827, 0.8539], ["O", 0.4168, 0.2131, 0.7329], ["O", 0.7391, 0.8425, 0.6222], ["O", 0.3234, 0.22, 0.6276], ["Ge", 0.3201, 0.3185, 0.9447], ["O", 0.1469, 0.012, 0.7501], ["O", 0.1548, 0.3486, 0.6244], ["O", 0.6056, 0.9355, 0.875], ["Ge", 0.5478, 0.0249, 0.8959], ["O", 0.2019, 0.5548, 0.6682], ["O", 0.4642, 0.1118, 0.8842], ["O", 0.8931, 0.655, 0.8667], ["O", 0.0342, 0.5019, 0.9618], ["N", 0.0046, 0.4977, 0.6287], ["N", 0.4358, 0.7154, 0.7629], ["N", 0.4577, 0.3671, 0.8007], ["N", 0.2707, 0.1454, 0.9569], ["O", 0.5781, 0.4012, 0.9077], ["O", 0.6809, 0.8239, 0.9623], ["O", 0.1083, 0.955, 0.6158], ["Ge", 0.3483, 0.8314, 0.766], ["O", 0.6035, 0.2217, 0.7785], ["Ge", 0.6694, 0.4889, 0.9387], ["O", 0.5453, 0.2008, 0.8336], ["O", 0.2206, 0.8013, 0.6321], ["Ge", 0.2157, 0.784, 0.8241], ["Ge", 0.3548, 0.8634, 0.9479], ["O", 0.1809, 0.2088, 0.7035], ["Ge", 0.7576, 0.1508, 0.7074], ["N", 0.3688, 0.5918, 0.7824], ["Ge", 0.6556, 0.3572, 0.6923], ["Ge", 0.9091, 0.7852, 0.8917], ["Ge", 0.1855, 0.5533, 0.7888], ["Ge", 0.9518, 0.6184, 0.7116], ["O", 0.1257, 0.7149, 0.7003], ["O", 0.0501, 0.3968, 0.7759], ["O", 0.6732, 0.8185, 0.7296], ["Ge", 0.4004, 0.4395, 0.7725], ["O", 0.3862, 0.9705, 0.7451], ["O", 0.4997, 0.6151, 0.8936], ["O", 0.9727, 0.9286, 0.9613], ["N", 0.6838, 0.2128, 0.6796], ["O", 0.3595, 0.886, 0.8009], ["O", 0.2788, 0.0158, 0.668], ["La", 0.0129, 0.0038, 0.8182], ["Ge", 0.365, 0.9292, 0.6551], ["Ge", 0.3949, 0.0598, 0.8499], ["O", 0.3029, 0.336, 0.9094], ["O", 0.1598, 0.2498, 0.8195], ["Ge", 0.6835, 0.1896, 0.949], ["O", 0.4198, 0.3941, 0.8565], ["N", 0.8339, 0.1812, 0.6267], ["Ge", 0.8668, 0.6403, 0.83], ["O", 0.8949, 0.9176, 0.7726], ["O", 0.5355, 0.5448, 0.7484], ["O", 0.7064, 0.3487, 0.6289], ["O", 0.3419, 0.6433, 0.6223], ["O", 0.9087, 0.7207, 0.7333], ["Ge", 0.8026, 0.783, 0.9496], ["La", 0.3654, 0.4308, 0.6639], ["Ge", 0.6003, 0.323, 0.8061], ["O", 0.176, 0.6863, 0.7691], ["O", 0.6697, 0.3214, 0.727], ["O", 0.8492, 0.8865, 0.871], ["Ge", 0.2478, 0.1776, 0.7348]]}, "structure_after_r2scan": {"lattice_angstrom": [[9.567, 5.524, 0.0], [-9.567, 5.524, 0.0], [0.0, 0.0, 47.735]], "sites_fractional": [["Ga", 0.0001, 0.4997, 0.586], ["Ga", 0.1649, 0.843, 0.5904], ["Ga", 0.0063, 0.9939, 0.5866], ["Ga", 0.1668, 0.3343, 0.5861], ["Ga", 0.3394, 0.6671, 0.5849], ["Ga", 0.3325, 0.1743, 0.5896], ["Ga", 0.5046, 0.5059, 0.5881], ["Ga", 0.6752, 0.8373, 0.5865], ["Ga", 0.4984, 0.0006, 0.5903], ["Ga", 0.6683, 0.3332, 0.5879], ["Ga", 0.8322, 0.6645, 0.5854], ["Ga", 0.8332, 0.1658, 0.5871], ["N", 0.1681, 0.6718, 0.5754], ["N", 0.3341, 0.0049, 0.5764], ["N", 0.1668, 0.1679, 0.5739], ["N", 0.3365, 0.4977, 0.5734], ["N", 0.5062, 0.8388, 0.5751], ["N", 0.503, 0.3366, 0.5761], ["N", 0.668, 0.6667, 0.5731], ["N", 0.8424, 0.0044, 0.5742], ["N", 0.6641, 0.1652, 0.5749], ["N", 0.8327, 0.4976, 0.5742], ["N", 0.996, 0.8244, 0.5724], ["N", 0.9995, 0.3343, 0.5735], ["Ga", 0.1665, 0.6683, 0.5337], ["Ga", 0.3333, 0.0005, 0.5345], ["Ga", 0.1669, 0.1668, 0.5332], ["Ga", 0.334, 0.4991, 0.5328], ["Ga", 0.5015, 0.8353, 0.5335], ["Ga", 0.5, 0.3335, 0.534], ["Ga", 0.6665, 0.6664, 0.5326], ["Ga", 0.8352, 0.0009, 0.5332], ["Ga", 0.6657, 0.166, 0.5337], ["Ga", 0.833, 0.4995, 0.5328], ["Ga", 0.9999, 0.8322, 0.5323], ["Ga", 0.9999, 0.3331, 0.5328], ["N", 0.0, 0.5, 0.52], ["N", 0.1667, 0.8333, 0.52], ["N", 0.0, 0.0, 0.52], ["N", 0.1667, 0.3333, 0.52], ["N", 0.3333, 0.6667, 0.52], ["N", 0.3333, 0.1667, 0.52], ["N", 0.5, 0.5, 0.52], ["N", 0.6667, 0.8333, 0.52], ["N", 0.5, 0.0, 0.52], ["N", 0.6667, 0.3333, 0.52], ["N", 0.8333, 0.6667, 0.52], ["N", 0.8333, 0.1667, 0.52], ["Ga", 0.0, 0.5, 0.479], ["Ga", 0.1667, 0.8333, 0.479], ["Ga", 0.0, 0.0, 0.479], ["Ga", 0.1667, 0.3333, 0.479], ["Ga", 0.3333, 0.6667, 0.479], ["Ga", 0.3333, 0.1667, 0.479], ["Ga", 0.5, 0.5, 0.479], ["Ga", 0.6667, 0.8333, 0.479], ["Ga", 0.5, 0.0, 0.479], ["Ga", 0.6667, 0.3333, 0.479], ["Ga", 0.8333, 0.6667, 0.479], ["Ga", 0.8333, 0.1667, 0.479], ["N", 0.1667, 0.6667, 0.4656], ["N", 0.3333, 1.0, 0.4656], ["N", 0.1667, 0.1667, 0.4656], ["N", 0.3333, 0.5, 0.4656], ["N", 0.5, 0.8333, 0.4656], ["N", 0.5, 0.3333, 0.4656], ["N", 0.6667, 0.6667, 0.4656], ["N", 0.8333, 1.0, 0.4656], ["N", 0.6667, 0.1667, 0.4656], ["N", 0.8333, 0.5, 0.4656], ["N", 0.0, 0.8333, 0.4656], ["N", 1.0, 0.3333, 0.4656], ["Ga", 0.1667, 0.6667, 0.4246], ["Ga", 0.3333, 1.0, 0.4246], ["Ga", 0.1667, 0.1667, 0.4246], ["Ga", 0.3333, 0.5, 0.4246], ["Ga", 0.5, 0.8333, 0.4246], ["Ga", 0.5, 0.3333, 0.4246], ["Ga", 0.6667, 0.6667, 0.4246], ["Ga", 0.8333, 1.0, 0.4246], ["Ga", 0.6667, 0.1667, 0.4246], ["Ga", 0.8333, 0.5, 0.4246], ["Ga", 0.0, 0.8333, 0.4246], ["Ga", 1.0, 0.3333, 0.4246], ["N", 0.0, 0.5, 0.4111], ["N", 0.1667, 0.8333, 0.4111], ["N", 0.0, 0.0, 0.4111], ["N", 0.1667, 0.3333, 0.4111], ["N", 0.3333, 0.6667, 0.4111], ["N", 0.3333, 0.1667, 0.4111], ["N", 0.5, 0.5, 0.4111], ["N", 0.6667, 0.8333, 0.4111], ["N", 0.5, 0.0, 0.4111], ["N", 0.6667, 0.3333, 0.4111], ["N", 0.8333, 0.6667, 0.4111], ["N", 0.8333, 0.1667, 0.4111], ["Ga", 0.0, 0.5, 0.3701], ["Ga", 0.1667, 0.8333, 0.3701], ["Ga", 0.0, 0.0, 0.3701], ["Ga", 0.1667, 0.3333, 0.3701], ["Ga", 0.3333, 0.6667, 0.3701], ["Ga", 0.3333, 0.1667, 0.3701], ["Ga", 0.5, 0.5, 0.3701], ["Ga", 0.6667, 0.8333, 0.3701], ["Ga", 0.5, 0.0, 0.3701], ["Ga", 0.6667, 0.3333, 0.3701], ["Ga", 0.8333, 0.6667, 0.3701], ["Ga", 0.8333, 0.1667, 0.3701], ["N", 0.1667, 0.6667, 0.3567], ["N", 0.3333, 1.0, 0.3567], ["N", 0.1667, 0.1667, 0.3567], ["N", 0.3333, 0.5, 0.3567], ["N", 0.5, 0.8333, 0.3567], ["N", 0.5, 0.3333, 0.3567], ["N", 0.6667, 0.6667, 0.3567], ["N", 0.8333, 1.0, 0.3567], ["N", 0.6667, 0.1667, 0.3567], ["N", 0.8333, 0.5, 0.3567], ["N", 0.0, 0.8333, 0.3567], ["N", 1.0, 0.3333, 0.3567], ["H", 0.3333, 1.0, 0.3354], ["H", 0.1667, 0.1667, 0.3354], ["H", 0.3333, 0.5, 0.3354], ["H", 0.5, 0.8333, 0.3354], ["H", 0.6667, 0.6667, 0.3354], ["H", 0.6667, 0.1667, 0.3354], ["H", 0.8333, 0.5, 0.3354], ["H", 0.0, 0.8333, 0.3354], ["H", 1.0, 0.3333, 0.3354], ["Ga", 0.0018, 0.4997, 0.9997], ["Ga", 0.1661, 0.8321, 0.9986], ["Ga", 0.9945, 0.9935, 0.0002], ["Ga", 0.1657, 0.3358, 0.0005], ["Ga", 0.3345, 0.6705, 0.0017], ["Ga", 0.324, 0.1587, 0.9968], ["Ga", 0.5003, 0.4976, 0.999], ["Ga", 0.6661, 0.8325, 0.0004], ["Ga", 0.5016, 0.0058, 0.0026], ["Ga", 0.6668, 0.3378, 0.9986], ["Ga", 0.8285, 0.6598, 0.0048], ["Ga", 0.8322, 0.1671, 0.0012], ["N", 0.1667, 0.6681, 0.0137], ["N", 0.3306, 0.0005, 0.0133], ["N", 0.1611, 0.1649, 0.0122], ["N", 0.3355, 0.5023, 0.0127], ["N", 0.5015, 0.8366, 0.0133], ["N", 0.4938, 0.3279, 0.0119], ["N", 0.6599, 0.6635, 0.0148], ["N", 0.8328, 0.9993, 0.0135], ["N", 0.6667, 0.1717, 0.014], ["N", 0.835, 0.4958, 0.0141], ["N", 0.9998, 0.83, 0.0136], ["N", 0.0008, 0.3333, 0.0136], ["Ga", 0.1661, 0.6672, 0.0545], ["Ga", 0.3324, 0.0006, 0.0543], ["Ga", 0.1663, 0.1665, 0.054], ["Ga", 0.3344, 0.5004, 0.0544], ["Ga", 0.5006, 0.8338, 0.0548], ["Ga", 0.4989, 0.332, 0.0535], ["Ga", 0.6645, 0.6659, 0.0552], ["Ga", 0.8336, 1.0, 0.0545], ["Ga", 0.6669, 0.1682, 0.0548], ["Ga", 0.8335, 0.4981, 0.0549], ["Ga", 0.0012, 0.8336, 0.0547], ["Ga", 0.0004, 0.3336, 0.0546], ["N", 0.0, 0.5, 0.0678], ["N", 0.1667, 0.8333, 0.0678], ["N", 0.0, 0.0, 0.0678], ["N", 0.1667, 0.3333, 0.0678], ["N", 0.3333, 0.6667, 0.0678], ["N", 0.3333, 0.1667, 0.0678], ["N", 0.5, 0.5, 0.0678], ["N", 0.6667, 0.8333, 0.0678], ["N", 0.5, 0.0, 0.0678], ["N", 0.6667, 0.3333, 0.0678], ["N", 0.8333, 0.6667, 0.0678], ["N", 0.8333, 0.1667, 0.0678], ["Ga", 0.0, 0.5, 0.1088], ["Ga", 0.1667, 0.8333, 0.1088], ["Ga", 0.0, 0.0, 0.1088], ["Ga", 0.1667, 0.3333, 0.1088], ["Ga", 0.3333, 0.6667, 0.1088], ["Ga", 0.3333, 0.1667, 0.1088], ["Ga", 0.5, 0.5, 0.1088], ["Ga", 0.6667, 0.8333, 0.1088], ["Ga", 0.5, 0.0, 0.1088], ["Ga", 0.6667, 0.3333, 0.1088], ["Ga", 0.8333, 0.6667, 0.1088], ["Ga", 0.8333, 0.1667, 0.1088], ["N", 0.1667, 0.6667, 0.1222], ["N", 0.3333, 1.0, 0.1222], ["N", 0.1667, 0.1667, 0.1222], ["N", 0.3333, 0.5, 0.1222], ["N", 0.5, 0.8333, 0.1222], ["N", 0.5, 0.3333, 0.1222], ["N", 0.6667, 0.6667, 0.1222], ["N", 0.8333, 1.0, 0.1222], ["N", 0.6667, 0.1667, 0.1222], ["N", 0.8333, 0.5, 0.1222], ["N", 0.0, 0.8333, 0.1222], ["N", 1.0, 0.3333, 0.1222], ["Ga", 0.1667, 0.6667, 0.1632], ["Ga", 0.3333, 1.0, 0.1632], ["Ga", 0.1667, 0.1667, 0.1632], ["Ga", 0.3333, 0.5, 0.1632], ["Ga", 0.5, 0.8333, 0.1632], ["Ga", 0.5, 0.3333, 0.1632], ["Ga", 0.6667, 0.6667, 0.1632], ["Ga", 0.8333, 1.0, 0.1632], ["Ga", 0.6667, 0.1667, 0.1632], ["Ga", 0.8333, 0.5, 0.1632], ["Ga", 0.0, 0.8333, 0.1632], ["Ga", 1.0, 0.3333, 0.1632], ["N", 0.0, 0.5, 0.1766], ["N", 0.1667, 0.8333, 0.1766], ["N", 0.0, 0.0, 0.1766], ["N", 0.1667, 0.3333, 0.1766], ["N", 0.3333, 0.6667, 0.1766], ["N", 0.3333, 0.1667, 0.1766], ["N", 0.5, 0.5, 0.1766], ["N", 0.6667, 0.8333, 0.1766], ["N", 0.5, 0.0, 0.1766], ["N", 0.6667, 0.3333, 0.1766], ["N", 0.8333, 0.6667, 0.1766], ["N", 0.8333, 0.1667, 0.1766], ["Ga", 0.0, 0.5, 0.2176], ["Ga", 0.1667, 0.8333, 0.2176], ["Ga", 0.0, 0.0, 0.2176], ["Ga", 0.1667, 0.3333, 0.2176], ["Ga", 0.3333, 0.6667, 0.2176], ["Ga", 0.3333, 0.1667, 0.2176], ["Ga", 0.5, 0.5, 0.2176], ["Ga", 0.6667, 0.8333, 0.2176], ["Ga", 0.5, 0.0, 0.2176], ["Ga", 0.6667, 0.3333, 0.2176], ["Ga", 0.8333, 0.6667, 0.2176], ["Ga", 0.8333, 0.1667, 0.2176], ["N", 0.1667, 0.6667, 0.231], ["N", 0.3333, 1.0, 0.231], ["N", 0.1667, 0.1667, 0.231], ["N", 0.3333, 0.5, 0.231], ["N", 0.5, 0.8333, 0.231], ["N", 0.5, 0.3333, 0.231], ["N", 0.6667, 0.6667, 0.231], ["N", 0.8333, 1.0, 0.231], ["N", 0.6667, 0.1667, 0.231], ["N", 0.8333, 0.5, 0.231], ["N", 0.0, 0.8333, 0.231], ["N", 1.0, 0.3333, 0.231], ["H", 0.3333, 1.0, 0.2524], ["H", 0.1667, 0.1667, 0.2524], ["H", 0.3333, 0.5, 0.2524], ["H", 0.5, 0.8333, 0.2524], ["H", 0.6667, 0.6667, 0.2524], ["H", 0.6667, 0.1667, 0.2524], ["H", 0.8333, 0.5, 0.2524], ["H", 0.0, 0.8333, 0.2524], ["H", 1.0, 0.3333, 0.2524], ["O", 0.758, 0.4642, 0.8163], ["N", 0.1929, 0.8546, 0.9582], ["O", 0.3752, 0.8261, 0.6817], ["O", 0.9333, 0.9408, 0.7095], ["La", 0.6467, 0.7896, 0.7928], ["N", 0.2996, 0.8723, 0.8548], ["Ge", 0.995, 0.1265, 0.6886], ["Ge", 0.845, 0.5078, 0.6448], ["O", 0.2377, 0.3009, 0.7572], ["O", 0.7897, 0.736, 0.8175], ["O", 0.785, 0.9857, 0.8248], ["N", 0.7967, 0.0368, 0.6867], ["O", 0.6883, 0.1471, 0.9138], ["O", 0.552, 0.7417, 0.8387], ["Ge", 0.3144, 0.2869, 0.83], ["O", 0.4889, 0.4563, 0.9582], ["Ge", 0.4959, 0.6646, 0.7317], ["Ge", 0.5267, 0.1533, 0.7446], ["N", 0.5081, 0.0272, 0.631], ["N", 0.6785, 0.6984, 0.6779], ["O", 0.204, 0.3833, 0.9601], ["O", 0.0391, 0.0683, 0.6573], ["O", 0.1777, 0.5132, 0.7251], ["Ge", 0.9571, 0.8868, 0.7433], ["Ge", 0.1763, 0.5254, 0.9445], ["O", 0.6269, 0.069, 0.7347], ["O", 0.9166, 0.2352, 0.7261], ["Ge", 0.0129, 0.4048, 0.74], ["Ge", 0.9938, 0.3137, 0.6407], ["La", 0.3535, 0.6801, 0.8732], ["O", 0.4041, 0.624, 0.7006], ["N", 0.8213, 0.513, 0.6824], ["O", 0.9153, 0.4865, 0.7369], ["Ge", 0.2469, 0.6549, 0.6991], ["N", 0.6752, 0.3428, 0.9579], ["O", 0.176, 0.605, 0.8243], ["Ge", 0.7487, 0.858, 0.6961], ["O", 0.1962, 0.5559, 0.9099], ["O", 0.5364, 0.5437, 0.627], ["Ge", 0.1887, 0.6283, 0.6376], ["Ge", 0.1849, 0.0656, 0.6448], ["O", 0.5096, 0.0155, 0.9624], ["N", 0.7729, 0.6799, 0.9181], ["O", 0.8226, 0.641, 0.6268], ["O", 0.3274, 0.6904, 0.9613], ["O", 0.5098, 0.3681, 0.6795], ["O", 0.8137, 0.1678, 0.9635], ["Ge", 0.6906, 0.6928, 0.6415], ["O", 0.7744, 0.6269, 0.9676], ["O", 0.038, 0.7614, 0.8166], ["O", 0.4125, 0.8688, 0.9136], ["O", 0.0243, 0.2944, 0.6756], ["Ge", 0.6756, 0.1672, 0.6437], ["N", 0.071, 0.9199, 0.9047], ["Ge", 0.134, 0.9662, 0.9393], ["O", 0.2603, 0.1092, 0.8402], ["Ge", 0.4551, 0.4494, 0.8917], ["Ge", 0.6991, 0.8807, 0.8544], ["O", 0.4028, 0.2047, 0.7326], ["O", 0.7348, 0.8417, 0.6224], ["O", 0.3178, 0.217, 0.6279], ["Ge", 0.3164, 0.3164, 0.945], ["O", 0.1328, 0.0061, 0.7512], ["O", 0.1494, 0.3431, 0.6248], ["O", 0.5984, 0.9358, 0.8742], ["Ge", 0.5428, 0.024, 0.8961], ["O", 0.1942, 0.551, 0.6687], ["O", 0.4555, 0.1092, 0.8853], ["O", 0.8914, 0.656, 0.8661], ["O", 0.0284, 0.5005, 0.9617], ["N", 0.0007, 0.4963, 0.6289], ["N", 0.425, 0.7104, 0.763], ["N", 0.4479, 0.3658, 0.8016], ["N", 0.2667, 0.1427, 0.9568], ["O", 0.5742, 0.4042, 0.9063], ["O", 0.6783, 0.8232, 0.9621], ["O", 0.1038, 0.9532, 0.6161], ["Ge", 0.3352, 0.8248, 0.7655], ["O", 0.5861, 0.2128, 0.7792], ["Ge", 0.6676, 0.4886, 0.9378], ["O", 0.5345, 0.2026, 0.8348], ["O", 0.2184, 0.8009, 0.6319], ["Ge", 0.2067, 0.7836, 0.824], ["Ge", 0.3525, 0.8603, 0.9479], ["O", 0.1691, 0.2019, 0.704], ["Ge", 0.7481, 0.1447, 0.7079], ["N", 0.3576, 0.5867, 0.7826], ["Ge", 0.6474, 0.3537, 0.6927], ["Ge", 0.9057, 0.7848, 0.8914], ["Ge", 0.1746, 0.5497, 0.789], ["Ge", 0.9416, 0.6126, 0.7122], ["O", 0.1148, 0.7078, 0.7002], ["O", 0.0383, 0.3924, 0.7766], ["O", 0.6624, 0.812, 0.7296], ["Ge", 0.3887, 0.4338, 0.773], ["O", 0.3739, 0.9648, 0.7448], ["O", 0.4924, 0.6184, 0.8955], ["O", 0.9705, 0.9289, 0.9611], ["N", 0.6785, 0.2108, 0.6801], ["O", 0.3481, 0.8816, 0.8002], ["O", 0.2723, 0.0134, 0.6683], ["La", 0.002, 0.0055, 0.8177], ["Ge", 0.3609, 0.9287, 0.6556], ["Ge", 0.3843, 0.0597, 0.8511], ["O", 0.2981, 0.333, 0.9097], ["O", 0.1516, 0.2498, 0.8187], ["Ge", 0.6835, 0.1889, 0.9485], ["O", 0.3968, 0.4094, 0.8568], ["N", 0.8295, 0.1808, 0.6268], ["Ge", 0.8593, 0.638, 0.8297], ["O", 0.8801, 0.9121, 0.7727], ["O", 0.5229, 0.5362, 0.7485], ["O", 0.7014, 0.3464, 0.629], ["O", 0.3358, 0.6386, 0.6227], ["O", 0.8988, 0.713, 0.7347], ["Ge", 0.8001, 0.7832, 0.949], ["La", 0.364, 0.4332, 0.6637], ["Ge", 0.5892, 0.3197, 0.8064], ["O", 0.1632, 0.6796, 0.7687], ["O", 0.656, 0.3178, 0.7277], ["O", 0.8453, 0.8858, 0.8706], ["Ge", 0.2346, 0.1701, 0.7353]]}, "definitions": "The barrier for holes is the channel's valence edge less the insulator's, and that for electrons is the insulator's conduction edge less the channel's. By our own rule, the glass's valence edge passes over one filled level for every 20 anions, which in oxides usually puts it 0.2 to 0.7 eV under the highest, and with nitrogen can put it further. Its conduction edge passes over up to as many empty levels that are spread over fewer than ten atoms.", "run_times": ["r²SCAN and HSE06 on the channel's crystal (4 atoms): 11 s on 16 vCPUs (Intel Xeon).", "melt, quench and vibrations of the glass with PET-MAD, 6 runs (111 atoms): 2,369 to 2,764 s each on 4 vCPUs (AMD EPYC).", "r²SCAN relaxation of the glass in the DFT code, 6 runs (111 atoms): 261 to 869 s each on 16 vCPUs (AMD EPYC, Intel Xeon).", "levels of the glass in the DFT code, once with HSE06 and twice with dielectric-dependent PBE0, 6 runs (111 atoms): 520 to 758 s each on 16 vCPUs (AMD EPYC, Intel Xeon).", "melt and quench of the insulator on the channel with PET-MAD, 10 runs (290 atoms): 1,099 to 2,039 s each on 16 vCPUs (AMD EPYC).", "r²SCAN relaxation of the stack in the DFT code, 10 runs (380 atoms): 411 to 968 s each on 16 vCPUs (AMD EPYC, Intel Xeon)."]}